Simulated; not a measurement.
{"formula": "Ca20Ge9Si3O44", "space_group": "P1", "property": "Bader charges", "method": {"name": "r²SCAN, with Bader's analysis of the density", "program": "our DFT code", "known_error": "In our tests on over 100 crystals, our DFT code's and VASP's mean charges of an element differed by 0.01 e in the median, and by about 0.3 e at most, in perchlorates, where our DFT code's match a calculation with all the electrons."}, "notes": ["Sites are numbered by element in the order of the structure's list, and are given only where an element's atoms differ by 0.05 e or more.", "A Bader charge is not an oxidation state: in a salt it's usually smaller, and in an alloy it also counts how the atoms share the space.", "Our own script averages the atoms' charges, and gives any maximum of the density on a bond between two like atoms of a non-metal or metalloid to those atoms.", "The remaining notes are on the crystal's structure and ground state.", "The gap in r²SCAN is typically 20 to 30% too narrow, by our tests."], "values": {"mean_charges_e": {"Ca": 1.62, "Ge": 2.39, "Si": 3.3, "O": -1.45}, "charges_of_unlike_sites_e": {"Ge1": 2.38, "Ge2": 2.38, "Ge3": 2.38, "Ge4": 2.38, "Ge5": 2.39, "Ge6": 2.39, "Ge7": 2.43, "Ge8": 2.4, "Ge9": 2.39, "O1": -1.4, "O2": -1.4, "O3": -1.55, "O4": -1.55, "O5": -1.38, "O6": -1.38, "O7": -1.35, "O8": -1.35, "O9": -1.4, "O10": -1.4, "O11": -1.41, "O12": -1.4, "O13": -1.35, "O14": -1.35, "O15": -1.38, "O16": -1.38, "O17": -1.37, "O18": -1.55, "O19": -1.4, "O20": -1.4, "O21": -1.4, "O22": -1.63, "O23": -1.36, "O24": -1.36, "O25": -1.64, "O26": -1.38, "O27": -1.42, "O28": -1.42, "O29": -1.63, "O30": -1.63, "O31": -1.4, "O32": -1.4, "O33": -1.4, "O34": -1.4, "O35": -1.63, "O36": -1.41, "O37": -1.42, "O38": -1.42, "O39": -1.64, "O40": -1.64, "O41": -1.37, "O42": -1.36, "O43": -1.63, "O44": -1.63}, "mean_basin_volumes_Å3": {"Ca": 12.0, "Ge": 8.1, "Si": 2.9, "O": 15.9}}, "structure": {"cell": {"a": 6.932, "b": 12.5, "c": 13.377, "alpha": 115.28, "beta": 101.32, "gamma": 91.67}, "sites": [["Ca", "1a", 0, 0, 0], ["Ca", "1a", -0.0005, 0.499, 0.5002], ["Ca", "1a", 0.0265, 0.2526, 0.7667], ["Ca", "1a", 0.0336, 0.7541, 0.2684], ["Ca", "1a", 0.1779, 0.6821, 0.917], ["Ca", "1a", 0.1785, 0.1825, 0.4201], ["Ca", "1a", 0.2498, 0.0124, 0.7868], ["Ca", "1a", 0.2536, 0.5117, 0.2864], ["Ca", "1a", 0.4001, 0.4372, 0.9352], ["Ca", "1a", 0.3985, 0.9418, 0.4411], ["Ca", "1a", 0.429, 0.1952, 0.2057], ["Ca", "1a", 0.4279, 0.6945, 0.7054], ["Ca", "1a", 0.6422, 0.1985, 0.9504], ["Ca", "1a", 0.641, 0.6974, 0.4524], ["Ca", "1a", 0.7149, 0.2404, 0.4941], ["Ca", "1a", 0.7174, 0.7414, 0.9932], ["Ca", "1a", 0.714, 0.9541, 0.7128], ["Ca", "1a", 0.7183, 0.4518, 0.2132], ["Ca", "1a", 0.7848, 0.4953, 0.7565], ["Ca", "1a", 0.7859, -0.0027, 0.2559], ["Ge", "1a", 0.1667, 0.2719, 1.0068], ["Ge", "1a", 0.1658, 0.7721, 0.5081], ["Ge", "1a", 0.2572, 0.926, 0.1995], ["Ge", "1a", 0.2594, 0.4216, 0.6979], ["Ge", "1a", 0.5111, 0.4465, 0.4698], ["Ge", "1a", 0.5108, 0.9479, 0.969], ["Ge", "1a", 0.5188, 0.7058, 0.1755], ["Ge", "1a", 0.9177, 0.7468, 0.7369], ["Ge", "1a", 0.9196, 0.2464, 0.2371], ["Si", "1a", 0.5192, 0.2079, 0.6751], ["Si", "1a", 0.9088, 0.4862, 0.031], ["Si", "1a", 0.9066, 0.9854, 0.5306], ["O", "1a", 0.0058, 0.4003, 0.3043], ["O", "1a", 0.0028, 0.9008, 0.8042], ["O", "1a", 0.0702, 0.3933, 0.9745], ["O", "1a", 0.0693, 0.8932, 0.4747], ["O", "1a", 0.0913, 0.6491, 0.6918], ["O", "1a", 0.0922, 0.1482, 0.1914], ["O", "1a", 0.1101, 0.3521, 0.5631], ["O", "1a", 0.1113, 0.8533, 0.0636], ["O", "1a", 0.1209, 0.9677, 0.3056], ["O", "1a", 0.1201, 0.4611, 0.8024], ["O", "1a", 0.3058, 0.2316, 0.9018], ["O", "1a", 0.3054, 0.7314, 0.4034], ["O", "1a", 0.316, 0.3403, 0.1417], ["O", "1a", 0.3163, 0.8421, 0.6427], ["O", "1a", 0.3371, 0.0459, 0.0137], ["O", "1a", 0.3378, 0.545, 0.514], ["O", "1a", 0.3482, 0.8059, 0.2362], ["O", "1a", 0.3567, 0.3003, 0.7307], ["O", "1a", 0.426, 0.2926, 0.4023], ["O", "1a", 0.4264, 0.7939, 0.9013], ["O", "1a", 0.4309, 0.6363, 0.028], ["O", "1a", 0.4338, 0.1411, 0.5376], ["O", "1a", 0.4631, 0.031, 0.2506], ["O", "1a", 0.4615, 0.5297, 0.7511], ["O", "1a", 0.5487, 0.1208, 0.7361], ["O", "1a", 0.5461, 0.6136, 0.2419], ["O", "1a", 0.5887, 0.4861, 0.37], ["O", "1a", 0.5856, 0.9891, 0.8692], ["O", "1a", 0.7006, 0.9034, 0.5103], ["O", "1a", 0.7025, 0.4048, 0.0115], ["O", "1a", 0.7041, 0.2411, 0.1394], ["O", "1a", 0.7013, 0.7421, 0.6405], ["O", "1a", 0.7264, 0.4522, 0.5677], ["O", "1a", 0.7265, 0.9534, 0.0663], ["O", "1a", 0.7256, 0.2895, 0.6959], ["O", "1a", 0.7391, 0.7925, 0.1954], ["O", "1a", 0.844, 0.2067, 0.3374], ["O", "1a", 0.8431, 0.7054, 0.8365], ["O", "1a", 0.8758, 0.0727, 0.4699], ["O", "1a", 0.8776, 0.5725, 0.9692], ["O", "1a", 0.9645, 0.1635, 0.9523], ["O", "1a", 0.9639, 0.6641, 0.4555], ["O", "1a", 0.9928, 0.0527, 0.6683], ["O", "1a", 0.9959, 0.5538, 0.1687]], "relaxed_in": "r²SCAN", "starting_structure": "a calculated one from the Materials Project"}, "ground_state": {"method": "r²SCAN", "program": "our DFT code", "energy_above_hull_meV_per_atom": 12, "magnetic_order": "none"}, "run_times": {"this_property": ["Our DFT code, r²SCAN single point with Bader charges (76 atoms, 48 k-points): 94 s on 16 vCPUs (AMD EPYC)."]}}